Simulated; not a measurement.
{"series": "Core levels after adsorption of AlCl3 on hydroxylated Al₂O₃", "what_changes": "its form and face", "about": "These values are gathered from the members' own records, and the series may have further members that aren't given here. A pair of members is compared in the methods that have both. The methods disagree on it if two put it in opposite orders, each by more than any stated margin, and it's otherwise too close to tell if one is within that margin. Signs are counted likewise. A percentage is null where the mean size is within the margin. Agreement between methods doesn't show that they're right.", "quantities": [{"quantity": "Al 2p3/2 binding energy from the clean face's vacuum level, in eV", "methods_and_checks": ["Plane-wave PAW DFT in VASP 6.6.1, as the difference of total energies with and without a core hole, corrected on a surface for the hole's periodic images. Each functional takes the same structure, which r²SCAN+rVV10 in our DFT code relaxed, mostly from a learned potential's proposal. Each element's binding energies are tied to one measured line, so the functionals' agreement on their size shows little, and it's their changes between members that test them. The runs have a frozen core, and on our test molecules r²SCAN's 2p shifts of Al, Si, P and S were on average 6 to 7% larger than all-electron PySCF's, by up to 0.6 eV, and some metals' were off by as large a share or more. A small shift whose initial- and final-state parts nearly cancel can be off by a larger one. A member with unlike atoms of an element gives the sort that its note names. Unless the quantity names an element, that atom can be of another element from one member to the next, as the one that binds comes first. Outside metals each face has its own zero, its vacuum level, so a change of binding energy between faces includes that of their potentials, and spectra wouldn't show it as it stands. Members can differ in their site and coverage, and their own records have the known errors."], "members": [{"member": "hydroxylated α-Al₂O₃(0001), with 15.3 bridging OH per nm²", "note": "2p3/2 of Al in AlCl3, bonded to 3 Cl, and to 3 O of the surface; its sort is unchecked against measurements", "r²SCAN": 78.7, "HSE06": 78.62, "PBEsol": 78.4}, {"member": "amorphous Al₂O₃ with 7.2 OH per nm²", "note": "2p3/2 of Al in AlCl3, bonded to 3 Cl, and to O of the surface; its sort is unchecked against measurements", "r²SCAN": 80.04, "HSE06": 79.99, "PBEsol": 79.75}], "agreement": {"margin": 0.1, "all methods": {"on_each_member's_sign": {"agree": 2, "disagree": 0}, "on_each_pair's_order": {"agree": 1, "disagree": 0}}, "HSE06 against r²SCAN": {"on_each_member's_sign": {"agree": 2, "disagree": 0}, "on_each_pair's_order": {"agree": 1, "disagree": 0}, "mean_difference": -0.065, "mean_absolute_difference_as_percent_of_the_mean_size": 0.1, "mean_absolute_difference_in_changes_between_members_as_percent_of_their_mean_size": 2.2}, "PBEsol against r²SCAN": {"on_each_member's_sign": {"agree": 2, "disagree": 0}, "on_each_pair's_order": {"agree": 1, "disagree": 0}, "mean_difference": -0.295, "mean_absolute_difference_as_percent_of_the_mean_size": 0.4, "mean_absolute_difference_in_changes_between_members_as_percent_of_their_mean_size": 0.7}}}, {"quantity": "shift from free AlCl3's Al bonded to 3 Cl, in eV", "methods_and_checks": ["Plane-wave PAW DFT in VASP 6.6.1, as the difference of total energies with and without a core hole, corrected on a surface for the hole's periodic images. Each functional takes the same structure, which r²SCAN+rVV10 in our DFT code relaxed, mostly from a learned potential's proposal. Each element's binding energies are tied to one measured line, so the functionals' agreement on their size shows little, and it's their changes between members that test them. The runs have a frozen core, and on our test molecules r²SCAN's 2p shifts of Al, Si, P and S were on average 6 to 7% larger than all-electron PySCF's, by up to 0.6 eV, and some metals' were off by as large a share or more. A small shift whose initial- and final-state parts nearly cancel can be off by a larger one. A member with unlike atoms of an element gives the sort that its note names. Unless the quantity names an element, that atom can be of another element from one member to the next, as the one that binds comes first. Outside metals each face has its own zero, its vacuum level, so a change of binding energy between faces includes that of their potentials, and spectra wouldn't show it as it stands. Members can differ in their site and coverage, and their own records have the known errors."], "members": [{"member": "hydroxylated α-Al₂O₃(0001), with 15.3 bridging OH per nm²", "note": "2p3/2 of Al in AlCl3, bonded to 3 Cl, and to 3 O of the surface; counted from free AlCl3's Al bonded to 3 Cl; its sort is unchecked against measurements", "r²SCAN": -3.94, "HSE06": -4.02, "PBEsol": -4.01}, {"member": "amorphous Al₂O₃ with 7.2 OH per nm²", "note": "2p3/2 of Al in AlCl3, bonded to 3 Cl, and to O of the surface; counted from free AlCl3's Al bonded to 3 Cl; its sort is unchecked against measurements", "r²SCAN": -2.6, "HSE06": -2.64, "PBEsol": -2.66}], "agreement": {"margin": 0.1, "all methods": {"on_each_member's_sign": {"agree": 2, "disagree": 0}, "on_each_pair's_order": {"agree": 1, "disagree": 0}}, "HSE06 against r²SCAN": {"on_each_member's_sign": {"agree": 2, "disagree": 0}, "on_each_pair's_order": {"agree": 1, "disagree": 0}, "mean_difference": -0.06, "mean_absolute_difference_as_percent_of_the_mean_size": 1.8, "mean_absolute_difference_in_changes_between_members_as_percent_of_their_mean_size": 3.0}, "PBEsol against r²SCAN": {"on_each_member's_sign": {"agree": 2, "disagree": 0}, "on_each_pair's_order": {"agree": 1, "disagree": 0}, "mean_difference": -0.065, "mean_absolute_difference_as_percent_of_the_mean_size": 2.0, "mean_absolute_difference_in_changes_between_members_as_percent_of_their_mean_size": 0.7}}}, {"quantity": "Cl 2p3/2 binding energy from the clean face's vacuum level, in eV", "methods_and_checks": ["Plane-wave PAW DFT in VASP 6.6.1, as the difference of total energies with and without a core hole, corrected on a surface for the hole's periodic images. Each functional takes the same structure, which r²SCAN+rVV10 in our DFT code relaxed, mostly from a learned potential's proposal. Each element's binding energies are tied to one measured line, so the functionals' agreement on their size shows little, and it's their changes between members that test them. The runs have a frozen core, and on our test molecules r²SCAN's 2p shifts of Al, Si, P and S were on average 6 to 7% larger than all-electron PySCF's, by up to 0.6 eV, and some metals' were off by as large a share or more. A small shift whose initial- and final-state parts nearly cancel can be off by a larger one. A member with unlike atoms of an element gives the sort that its note names. Unless the quantity names an element, that atom can be of another element from one member to the next, as the one that binds comes first. Outside metals each face has its own zero, its vacuum level, so a change of binding energy between faces includes that of their potentials, and spectra wouldn't show it as it stands. Members can differ in their site and coverage, and their own records have the known errors."], "members": [{"member": "hydroxylated α-Al₂O₃(0001), with 15.3 bridging OH per nm²", "note": "2p3/2 of Cl in AlCl3, bonded to Al; its sort is unchecked against measurements", "r²SCAN": 201.94, "HSE06": 201.88, "PBEsol": 202.02}, {"member": "amorphous Al₂O₃ with 7.2 OH per nm²", "note": "2p3/2 of Cl in AlCl3, bonded to Al; its sort is unchecked against measurements", "r²SCAN": 204.25, "HSE06": 204.23, "PBEsol": 204.22}], "agreement": {"margin": 0.1, "all methods": {"on_each_member's_sign": {"agree": 2, "disagree": 0}, "on_each_pair's_order": {"agree": 1, "disagree": 0}}, "HSE06 against r²SCAN": {"on_each_member's_sign": {"agree": 2, "disagree": 0}, "on_each_pair's_order": {"agree": 1, "disagree": 0}, "mean_difference": -0.04, "mean_absolute_difference_as_percent_of_the_mean_size": 0.0, "mean_absolute_difference_in_changes_between_members_as_percent_of_their_mean_size": 1.7}, "PBEsol against r²SCAN": {"on_each_member's_sign": {"agree": 2, "disagree": 0}, "on_each_pair's_order": {"agree": 1, "disagree": 0}, "mean_difference": 0.025, "mean_absolute_difference_as_percent_of_the_mean_size": 0.0, "mean_absolute_difference_in_changes_between_members_as_percent_of_their_mean_size": 4.8}}}, {"quantity": "shift from free AlCl3's Cl bonded to Al, in eV", "methods_and_checks": ["Plane-wave PAW DFT in VASP 6.6.1, as the difference of total energies with and without a core hole, corrected on a surface for the hole's periodic images. Each functional takes the same structure, which r²SCAN+rVV10 in our DFT code relaxed, mostly from a learned potential's proposal. Each element's binding energies are tied to one measured line, so the functionals' agreement on their size shows little, and it's their changes between members that test them. The runs have a frozen core, and on our test molecules r²SCAN's 2p shifts of Al, Si, P and S were on average 6 to 7% larger than all-electron PySCF's, by up to 0.6 eV, and some metals' were off by as large a share or more. A small shift whose initial- and final-state parts nearly cancel can be off by a larger one. A member with unlike atoms of an element gives the sort that its note names. Unless the quantity names an element, that atom can be of another element from one member to the next, as the one that binds comes first. Outside metals each face has its own zero, its vacuum level, so a change of binding energy between faces includes that of their potentials, and spectra wouldn't show it as it stands. Members can differ in their site and coverage, and their own records have the known errors."], "members": [{"member": "hydroxylated α-Al₂O₃(0001), with 15.3 bridging OH per nm²", "note": "2p3/2 of Cl in AlCl3, bonded to Al; counted from free AlCl3's Cl bonded to Al; its sort is unchecked against measurements", "r²SCAN": -4.49, "HSE06": -4.55, "PBEsol": -4.42}, {"member": "amorphous Al₂O₃ with 7.2 OH per nm²", "note": "2p3/2 of Cl in AlCl3, bonded to Al; counted from free AlCl3's Cl bonded to Al; its sort is unchecked against measurements", "r²SCAN": -2.18, "HSE06": -2.2, "PBEsol": -2.22}], "agreement": {"margin": 0.1, "all methods": {"on_each_member's_sign": {"agree": 2, "disagree": 0}, "on_each_pair's_order": {"agree": 1, "disagree": 0}}, "HSE06 against r²SCAN": {"on_each_member's_sign": {"agree": 2, "disagree": 0}, "on_each_pair's_order": {"agree": 1, "disagree": 0}, "mean_difference": -0.04, "mean_absolute_difference_as_percent_of_the_mean_size": 1.2, "mean_absolute_difference_in_changes_between_members_as_percent_of_their_mean_size": 1.7}, "PBEsol against r²SCAN": {"on_each_member's_sign": {"agree": 2, "disagree": 0}, "on_each_pair's_order": {"agree": 1, "disagree": 0}, "mean_difference": 0.015, "mean_absolute_difference_as_percent_of_the_mean_size": 1.6, "mean_absolute_difference_in_changes_between_members_as_percent_of_their_mean_size": 4.8}}}, {"quantity": "shift from the substrate's own line, of a surface atom that the species has changed, in eV", "methods_and_checks": ["Plane-wave PAW DFT in VASP 6.6.1, as the difference of total energies with and without a core hole, corrected on a surface for the hole's periodic images. Each functional takes the same structure, which r²SCAN+rVV10 in our DFT code relaxed, mostly from a learned potential's proposal. Each element's binding energies are tied to one measured line, so the functionals' agreement on their size shows little, and it's their changes between members that test them. The runs have a frozen core, and on our test molecules r²SCAN's 2p shifts of Al, Si, P and S were on average 6 to 7% larger than all-electron PySCF's, by up to 0.6 eV, and some metals' were off by as large a share or more. A small shift whose initial- and final-state parts nearly cancel can be off by a larger one. A member with unlike atoms of an element gives the sort that its note names. Unless the quantity names an element, that atom can be of another element from one member to the next, as the one that binds comes first. Outside metals each face has its own zero, its vacuum level, so a change of binding energy between faces includes that of their potentials, and spectra wouldn't show it as it stands. Members can differ in their site and coverage, and their own records have the known errors."], "members": [{"member": "hydroxylated α-Al₂O₃(0001), with 15.3 bridging OH per nm²", "note": "1s of surface O bonded to H and 2 Al, and to Al of the species; its sort is unchecked against measurements", "r²SCAN": 1.99, "HSE06": 2.0, "PBEsol": 1.85}, {"member": "amorphous Al₂O₃ with 7.2 OH per nm²", "note": "1s of surface O bonded to H and Al, and to Al of the species; its sort is unchecked against measurements", "r²SCAN": 2.37, "HSE06": 2.37, "PBEsol": 2.25}], "agreement": {"margin": 0.1, "all methods": {"on_each_member's_sign": {"agree": 2, "disagree": 0}, "on_each_pair's_order": {"agree": 1, "disagree": 0}}, "HSE06 against r²SCAN": {"on_each_member's_sign": {"agree": 2, "disagree": 0}, "on_each_pair's_order": {"agree": 1, "disagree": 0}, "mean_difference": 0.005, "mean_absolute_difference_as_percent_of_the_mean_size": 0.2, "mean_absolute_difference_in_changes_between_members_as_percent_of_their_mean_size": 2.6}, "PBEsol against r²SCAN": {"on_each_member's_sign": {"agree": 2, "disagree": 0}, "on_each_pair's_order": {"agree": 1, "disagree": 0}, "mean_difference": -0.13, "mean_absolute_difference_as_percent_of_the_mean_size": 6.0, "mean_absolute_difference_in_changes_between_members_as_percent_of_their_mean_size": 5.3}}}]}